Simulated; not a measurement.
{"formula": "ZrOsP", "space_group": "P-62m", "property": "relaxed structure and formation energy", "method": {"name": "r²SCAN", "program": "our DFT code", "known_error": "On compounds other than oxides and halides in our tests, it missed measured formation enthalpies by 0.06 eV per atom and volumes by 1.6% on average. Its competing phases and elements may have used any of our builds. Put on one zero, their energies agreed within 0.13 meV per atom in nine of ten, but about one magnetic run in fifty ended in another state."}, "notes": ["A learned potential took the relaxation's first steps, and DFT finished it. No distortion of lower symmetry was looked for, except any that an order of spins or orbitals brings, so the crystal may be unstable against one.", "The values with spin–orbit coupling rest on a further run, with no atom moved. All the others leave it out. In our tests on six compounds, our DFT code and VASP differed by 0.01 eV per atom on average in the coupling's effect on the formation energy.", "The hull is built from a list of measured and predicted phases of these elements, in the same method. Most of those were relaxed by a learned potential and then loosely by DFT, which in a few left the potential's cell as it was.", "In our tests the cohesive energies of 22 transition metals missed by 0.4 eV per atom on average, and a compound carries its elements' errors in proportion.", "The states at the Fermi level are averaged over about 0.1 eV.", "A label such as P1 counts that element's sites, in the structure's order.", "The formation energy is relative to ω-Zr (lower in r²SCAN than its usual form), hcp Os and black P (measured enthalpies usually start from red P or else from white P, which lies higher).", "A real form can lie above another if it is made at high pressure or temperature. DFT can also misrank two forms, as r²SCAN puts rutile above anatase, and hcp Co above bcc."], "structure": {"cell": {"a": 6.423, "c": 3.864}, "sites": [["Zr", "3f", 0.4168, 0, 0], ["Os", "3g", 0.7535, 0, 0.5], ["P", "1a", 0, 0, 0], ["P", "2d", "1/3", "2/3", 0.5]], "relaxed_in": "r²SCAN", "before_relaxation": {"source": "a calculated one from the Materials Project", "space_group": "P-62m", "cell": {"a": 6.396, "c": 3.85}, "sites": [["Zr", "3f", 0.4168, 0, 0], ["Os", "3g", 0.7535, 0, 0.5], ["P", "1a", 0, 0, 0], ["P", "2d", "1/3", "2/3", 0.5]]}}, "values": {"formation_energy_eV_per_atom": -1.012, "energy_above_hull_meV_per_atom": 26, "cohesive_energy_eV_per_atom": 6.74, "band_gap_eV": 0.0, "states_at_fermi_level_per_eV_per_atom": 0.67, "unenhanced_sommerfeld_coefficient_mJ_per_K2_per_mol_of_atoms": 1.58, "density_g_per_cm3": 11.27, "volume_Å3_per_atom": 15.34, "magnetic_order": "none", "formation_energy_with_spin_orbit_eV_per_atom": -1.001, "band_gap_with_spin_orbit_eV": 0.0, "states_at_fermi_level_with_spin_orbit_per_eV_per_atom": 0.54, "dimensions_of_bonding": 3, "is_polar": false, "nearest_neighbours_Å": {"Os–P": 2.47, "Zr–P": 2.68}, "neighbours": {"Zr": "5 P (1 at 2.68 and 4 at 2.73 Å), 6 Os (2 at 2.90 and 4 at 3.03 Å) and 4 Zr at 3.34 Å", "Os": "4 P (2 at 2.47 and 2 at 2.50 Å), 2 Os at 2.74 Å and 6 Zr (2 at 2.90 and 4 at 3.03 Å) [OsP₄ tetrahedron, angles 97 to 115°]", "P1": "6 Os at 2.50 Å and 3 Zr at 2.68 Å [POs₆Zr₃ tricapped trigonal prism]", "P2": "3 Os at 2.47 Å and 6 Zr at 2.73 Å [POs₃Zr₆ tricapped trigonal prism]"}, "lowest_mixture_of_other_formulas": [{"formula": "ZrP", "space_group": "P6_3/mmc", "share_of_atoms": 0.667, "formation_energy_eV_per_atom": -1.557, "structure_is_from": "the Materials Project"}, {"formula": "Os", "share_of_atoms": 0.333}], "energy_above_that_mixture_meV_per_atom": 26}, "measured": ["The measured superconducting critical temperature is 7.44 K, the upper end of a transition 1.7 K wide, by ac magnetic susceptibility, on a sintered polycrystal (Barz et al., Proceedings of the National Academy of Sciences of the United States of America, 1980).", "Measured: band gap 0 eV (C22 (Fe2P type), a metal, no gap)."], "notes_on_the_results": {"notes": ["Through its 5 P, Zr shares edges with 6 Zr and 6 Os, and corners with 10 Zr (Zr–P–Zr 120 to 139°) and 6 Os. Through its 4 P, Os shares edges with 6 Zr and 2 Os, and corners with 6 Zr and 10 Os (Os–P–Os 101 to 143°).", "Another structure of this formula, one from the Materials Project in space group Pnma, lies 15 meV per atom below the crystal. That structure has a formation energy of −1.028 eV per atom and 15.4 Å³ per atom, and is listed with 12 atoms in its primitive cell. On its own mesh of k-points, that structure's gap is zero in r²SCAN. The Materials Project or the COD lists a sample in that space group.", "The relaxed crystal is itself among the listed phases, one from the Materials Project, and the Materials Project or the COD lists a sample in its space group.", "No lower state came from starting with parallel or opposed spins."]}, "run_times": {"relaxation_and_ground_state": ["Our DFT code, r²SCAN single point, 9 runs: from 9 s (9 atoms, 324 k-points, light settings) to 32 s (18 atoms, 180 k-points, spin-polarised, light settings) on 4 vCPUs (AMD EPYC), summing to 2.6 min.", "Our DFT code, r²SCAN single point, 3 runs (18 atoms, spin-polarised, light settings): from 17 s to 21 s (both of those: 162 k-points) on 16 vCPUs (AMD EPYC), summing to 56 s.", "Our DFT code, r²SCAN relaxation (9 atoms, 360 k-points, 5 steps): 18 s on 4 vCPUs (AMD EPYC).", "Our DFT code, r²SCAN single point with band energies (9 atoms, 360 k-points, bands at 144 k-points): 19 s on 4 vCPUs (AMD EPYC).", "Our DFT code, r²SCAN single point with density of states (9 atoms, 200 k-points, 1,600-point k-mesh for the density of states): 19 s on 4 vCPUs (AMD EPYC).", "Our DFT code, r²SCAN+SOC single point with density of states (9 atoms, 200 k-points, 1,600-point k-mesh for the density of states): 26 s on 16 vCPUs (AMD EPYC).", "Together these used 36 vCPU-minutes."]}}